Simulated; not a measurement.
{"property": "capture of carriers at a defect's level", "host": "β-Si₃N₄", "formula": "Si3N4", "space_group": "P6_3/m", "defect": "Al on a site of Si next to C on a site of N", "symbol": "Al_Si–C_N", "level": "(-1/-2)", "lies_on": "site 2 of N's 2 kinds (3 Si at a mean 1.74 Å in the crystal)", "series": ["Capture at the levels of Al_Si–C_N in β-Si₃N₄", "Capture at the (-1/-2) level of Al_Si in β-Si₃N₄, alone and with a neighbouring defect", "Capture at the (-1/-2) level of C_N in β-Si₃N₄, alone and with a neighbouring defect"], "method": "Every value is calculated by DFT, and not measured, in our plane-wave PAW DFT code. Each is under its method's name: the screened hybrid HSE06; DD-r²SCAN, which is r²SCAN with a share of 1/ε∞ = 0.248 of unscreened exact exchange; the middle-range hybrid HISS; or plain r²SCAN, whose gap is too narrow. The cell has 168 sites, on r²SCAN's lattice, with one mean-value k-point and smooth cutoffs centred on 480 eV (HSE06 and HISS) and 510 eV (DD-r²SCAN and r²SCAN). Each charge's start came from a search of many sites, shapes and spins in r²SCAN and HSE06, on an earlier build. HSE06 relaxed those starts. To find two states that a downhill path joins, one charge's structure is then given the other charge and relaxed. Each method relaxed both states at those spins, and followed each along the line through the minima, with closed shells kept unpolarised. Lower electronic states were searched for at both minima's structures, and not at the other points. The points take a looser SCF tolerance than the default, which moved a test's energy by under 0.2 meV. Where the carrier leaves its orbital on the defect, the difference of the two curves is extended as a straight line. Levels have Kumagai and Oba's correction (Phys. Rev. B 89, 195205), and count from that method's own band edges. The ions beyond the cell are added, as a second vibration that a point charge displaces, to the relaxation energies, Huang–Rhys factors, light, barriers and cross-sections. Cross-sections follow Alkauskas, Yan and Van de Walle (Phys. Rev. B 90, 075202), on each method's anharmonic curves. All take HSE06's electron–phonon coupling with the bands within 26 meV of the edge, uncorrected for the cell's charge, and a point charge's Sommerfeld factor at HSE06's harmonic mean mass. That analysis is by our own code. There is no spin–orbit coupling, dispersion term, vibrational entropy or narrowing of the gap by vibrations.", "lab_check": {"result": "This kind missed most of the marks that were set before it was compared with measurements. Only its levels passed. The figures are HSE06's, mostly for Si, Ge and GaN, and no gate oxide or silicon nitride was checked.", "levels": "Passed in HSE06 and DD-r²SCAN, and missed in the other two. 55 of 57 were found, and missed by 0.13 eV on average (10% of the gap), and by up to 0.67. DD-r²SCAN's missed by 0.13, HISS's by 0.18 and r²SCAN's by 0.28. Differences within a host missed by 0.14 eV, which is 90% of their mean size, though those over 0.2 eV had the right sign in 93% of pairs. The only three in oxides (Ga₂O₃ and ZnO) were all about 0.4 eV too shallow (34 to 71% of their depth). HSE06's gaps of GaN and AlN are 8% too narrow, and the other hybrids' 5 to 16% too wide. Oxides' gaps may be further off.", "relaxation_energies": "Missed. 20 were too large by 0.17 eV on average (53% of the measured mean), as an offset and not a factor, and the other hybrids' were larger still. In GaN about 0.07 eV of that comes from how the measured ones are defined. Changes within a host were good to 28%, and those over 0.1 eV had the right sign in 96% of pairs. Ten phonon energies were 37% too low, largely as they leave out the ions beyond the cell.", "light": "Missed. All 16 energies were too low, by 0.45 eV on average (17%; DD-r²SCAN's missed by 12% and HISS's by 11%) and by up to 1.3 in ZnO, though changes over 0.2 eV within a host all had the right sign. Ten widths in GaN were within 11% on average, but their order was unreliable.", "cross_sections": "Missed badly. 30 of 44 got a value. The 16 that release under three times their relaxation energy were off by a median factor of 10, and by up to 10⁵. The other 14 were off by a median factor of about 6,000, and by up to 10¹⁰ or more, nearly all too low, as were all 7 at attractive centres.", "barriers": "Missed. The cross-sections' own had a value for only 11, which missed by 0.02 eV on average, or as much as their size. Of the 16 classical barriers on the curves, 8 were under 0.1 eV, and the rest were 0.12 to 2.3 eV. So a high barrier or a small cross-section here doesn't show that the real capture is slow."}, "known_error": "A random sample, of 69 levels of 25 defects, was repeated in HSE06 in a cell about twice as large, at one k-point. In gaps over 2 eV the levels moved by 0.3% of the gap on average, the relaxation energies by 1.5% of their mean and the barriers by 5% of theirs. In narrower gaps those were 1.3%, 7% and 27%, the last mostly in a few cases. Cross-sections typically moved under twofold, but at worst by over 10⁵ (in Ge). By the later, fuller set of those repeats, about one in nine distances between the minima, and one in seven Huang–Rhys factors, moved by 10% or more. Searching 26 crossings in all coordinates changed their barriers by about 20% of their mean, and lowered 5 by over 0.1 eV. In a small cell, VASP's HSE06 repeated 172 sums of the two relaxation energies to 0.3% of their mean in the wider gaps, and to 0.5% in the narrower. In one more it ended in another electronic state, and was 55% higher. A barrier that rests on an extended curve is rough. Searching 61 defects again, with three times the random moves, found a lower state at 7 of their 183 stable charges (4%).", "definitions": "Q is the mass-weighted distance along the straight line from the higher charge's minimum (x = 0) to the lower's (x = 1). A charge's relaxation energy is its energy at the other's structure above its own minimum. Its phonon energy is from the cell's curvature along Q about that minimum, and its Huang–Rhys factor counts the phonons in its relaxation. A barrier on the curves is the least classical energy at which the two states meet, with the carrier at its band's edge. Tunnelling or a crossing off the line can make a real activation energy far lower, and a repulsive centre's field adds to it. Marcus's is (released − λ)²/4λ, for the mean relaxation energy λ, where the two are within twofold. A capture is inverted if it releases more than the final charge's relaxation energy. Light's energies are vertical ones, between the level and that band's edge. They're given where they lie in the gap and both charges keep the carrier on the defect, and don't show that it glows. A width is at half height, for a Gaussian. It takes one vibration along the line for all those in the cell, and so is narrower than they would give wherever soft and stiff ones both take part. A cross-section is for direct capture by many phonons alone, into one final structure, and is the coefficient over √(3kT/m), with the density-of-states mass. It leaves out capture through excited or hydrogen-like states, other vibrations, Auger capture and light, so a real one can be far larger. The carrier is taken to be in its band, though many oxides trap holes by themselves. A host's atom between the sites, with an empty site beside it, has sometimes just swung aside by about 1 Å, with its bonds whole. A small v is a vacancy.", "band_gap_eV": {"HSE06": 5.77, "DD-r²SCAN": 6.95, "HISS": 6.62, "r²SCAN": 4.99}, "level_above_valence_band_eV": {"HSE06": 2.97, "DD-r²SCAN": 3.63, "HISS": 3.6, "r²SCAN": 2.39}, "distance_between_the_minima_u½Å": {"HSE06": 0.97, "DD-r²SCAN": 0.95, "HISS": 0.94, "r²SCAN": 0.94}, "longest_move_of_an_atom_Å": {"HSE06": 0.08, "DD-r²SCAN": 0.08, "HISS": 0.08, "r²SCAN": 0.07}, "part_of_each_relaxation_energy_from_ions_beyond_the_cell_eV": 0.21, "states": [{"charge": -1, "net_spin_μB": 1, "structure_in_HSE06": "One Al lies on a 4-fold site of Si, with 3 N at 1.82 to 1.84 Å and 1 C at 1.91 Å. One C lies on a 3-fold site of N, with 2 Si at 1.78 Å and 1 Al at 1.91 Å. Those two atoms are 1.91 Å apart.", "relaxation_energy_eV": {"HSE06": 0.8, "DD-r²SCAN": 0.83, "HISS": 0.85, "r²SCAN": 0.76}, "phonon_energy_meV": {"HSE06": 72, "DD-r²SCAN": 75, "HISS": 77, "r²SCAN": 71}, "Huang_Rhys_factor": {"HSE06": 9.8, "DD-r²SCAN": 9.9, "HISS": 10.0, "r²SCAN": 9.3}}, {"charge": -2, "net_spin_μB": 0, "structure_in_HSE06": "One Al lies on a 4-fold site of Si, with 1 C at 1.83 Å and 3 N at 1.84 to 1.85 Å. Those two atoms are 1.83 Å apart.", "relaxation_energy_eV": {"HSE06": 0.8, "DD-r²SCAN": 0.83, "HISS": 0.85, "r²SCAN": 0.77}, "phonon_energy_meV": {"HSE06": 75, "DD-r²SCAN": 78, "HISS": 79, "r²SCAN": 75}, "Huang_Rhys_factor": {"HSE06": 9.6, "DD-r²SCAN": 9.6, "HISS": 9.7, "r²SCAN": 9.2}}], "electron_capture": {"reaction": "Al_Si–C_N(-1) + e⁻ → Al_Si–C_N(-2)", "centre": "repulsive", "energy_released_eV": {"HSE06": 2.8, "DD-r²SCAN": 3.32, "HISS": 3.03, "r²SCAN": 2.59}, "Marcus's_barrier_eV": {"HSE06": 1.25, "DD-r²SCAN": 1.86, "HISS": 1.39, "r²SCAN": 1.09}, "emitted_light_eV": {"HSE06": 1.99, "DD-r²SCAN": 2.48, "HISS": 2.18, "r²SCAN": 1.82}, "its_width_at_0_K_eV": {"HSE06": 0.62, "DD-r²SCAN": 0.64, "HISS": 0.65, "r²SCAN": 0.61}, "absorbed_light_that_frees_the_carrier_eV": {"HSE06": 3.6, "DD-r²SCAN": 4.15, "HISS": 3.88, "r²SCAN": 3.35}, "doubts_on_the_cross_section": "In HSE06 the capture releases over three times its relaxation energy, where one vibration gives far too little, and other routes usually take over.", "direct_multiphonon_cross_section_at_300_K_cm²": {"HSE06": "under 1e-24", "DD-r²SCAN": "under 1e-24", "HISS": "under 1e-24", "r²SCAN": "under 1e-24"}, "in_HSE06": {"coupling_eV_per_u½Å": 0.009, "coupling_taken_at": "Al_Si–C_N(-2)", "Sommerfeld_factor_at_300_K": 0.0019}}, "hole_capture": {"reaction": "Al_Si–C_N(-2) + h⁺ → Al_Si–C_N(-1)", "centre": "attractive", "energy_released_eV": {"HSE06": 2.97, "DD-r²SCAN": 3.63, "HISS": 3.6, "r²SCAN": 2.39}, "barrier_rests_on_an_extended_curve_in": "HSE06, DD-r²SCAN, HISS and r²SCAN", "barrier_on_the_curves_eV": {"DD-r²SCAN": "over 2.5"}, "Marcus's_barrier_eV": {"HSE06": 1.46, "DD-r²SCAN": 2.37, "HISS": 2.22, "r²SCAN": 0.87}, "emitted_light_eV": {"HSE06": 2.17, "DD-r²SCAN": 2.81, "HISS": 2.75, "r²SCAN": 1.64}, "its_width_at_0_K_eV": {"HSE06": 0.62, "DD-r²SCAN": 0.64, "HISS": 0.66, "r²SCAN": 0.6}, "absorbed_light_that_frees_the_carrier_eV": {"HSE06": 3.77, "DD-r²SCAN": 4.47, "HISS": 4.45, "r²SCAN": 3.17}, "doubts_on_the_cross_section": "In HSE06 the capture releases over three times its relaxation energy, where one vibration gives far too little, and other routes usually take over. An attractive centre often captures much faster through its hydrogen-like states.", "direct_multiphonon_cross_section_at_300_K_cm²": {"HSE06": 3.3e-21, "DD-r²SCAN": "under 1e-24", "HISS": 5.1e-24, "r²SCAN": 1.4e-18}, "in_HSE06": {"coupling_eV_per_u½Å": 0.049, "coupling_taken_at": "Al_Si–C_N(-1)", "Sommerfeld_factor_at_300_K": 41.0, "coefficient_at_300_K_cm³_per_s": 3.8e-14, "cross_section_cm²": {"150 K": 3.9e-21, "450 K": 6.5e-21}, "its_activation_energy_near_300_K_eV": 0.02}}, "agreement_between_methods": {"the_level_lies": {"in the gap's upper half": "HSE06, DD-r²SCAN and HISS", "in the gap's lower half": "r²SCAN"}, "the_lower_barrier_on_the_curves_is": {"the electron's": "HSE06, DD-r²SCAN and HISS", "neither, within 0.05 eV or both too high": "r²SCAN"}, "the_electron's_capture_is": {"inverted": "HSE06, DD-r²SCAN, HISS and r²SCAN"}, "the_hole's_capture_is": {"inverted": "HSE06, DD-r²SCAN, HISS and r²SCAN"}, "range_of_λ_among_the_hybrids_as_percent_of_its_mean": 6}, "atoms_in_HSE06": {"orbital_that_takes_the_carrier": "By Löwdin's projections at x = 0.5 and one k-point, which can make like atoms differ, it has 69% on C1 (mostly p), and 1% on the half of the atoms that is furthest from the defect.", "bonds_and_near_distances_that_change_most_Å_from_-1_to_-2": ["Al1–C1 1.907 → 1.835", "Si2–C1 1.775 → 1.708", "Si1–C1 1.775 → 1.708", "Si3–N6 1.742 → 1.776", "Si2–N5 1.739 → 1.768", "Si1–N4 1.738 → 1.768"], "columns": "atom | place at x = 0, in Å from the defect's middle | move to x = 1, in Å | moments at x = 0 and 1, in μB | Bader charges likewise", "nearest_atoms": ["Al1 | 0.77 0.56 0.00 | -0.07 -0.02 0.00 | 0.05 0.00 | 2.49 2.48", "C1 | -0.77 -0.56 0.00 | 0.03 -0.03 0.00 | 0.59 0.00 | -2.29 -2.91", "Si1 | -1.58 -1.05 1.50 | 0.03 0.02 -0.06 | 0.07 0.00 | 3.13 3.11", "Si2 | -1.58 -1.05 -1.50 | 0.03 0.02 0.06 | 0.07 0.00 | 3.13 3.11", "N1 | 2.16 -0.61 0.00 | 0.00 0.02 0.00 | 0.01 0.00 | -2.41 -2.41", "N2 | 0.67 1.52 1.56 | 0.04 0.01 0.01 | 0.01 0.00 | -2.40 -2.41", "N3 | 0.67 1.52 -1.56 | 0.04 0.01 -0.01 | 0.01 0.00 | -2.40 -2.41", "N4 | -1.78 -2.77 1.50 | -0.01 0.00 0.02 | 0.01 0.00 | -2.39 -2.40", "N5 | -1.78 -2.77 -1.50 | -0.01 0.00 -0.02 | 0.01 0.00 | -2.39 -2.40", "Si3 | 1.85 -2.26 0.00 | -0.04 0.03 0.00 | 0.01 0.00 | 3.19 3.18", "N6 | 3.42 -3.03 0.00 | -0.01 0.02 0.00 | 0.00 0.00 | -2.40 -2.39"]}, "curves_in_HSE06": {"columns": "x | Q in u½Å | the cell's energy in eV above its own minimum, of Al_Si–C_N(-1) | of Al_Si–C_N(-2). Brackets mark a point that the curve leaves out, as one charge's electrons are changing their state there or before it, and a dash one that wasn't obtained.", "points": ["-2.19 | -2.12 | 2.589 | 5.481", "-1.59 | -1.54 | 1.391 | 3.724", "-1.03 | -1.00 | 0.593 | 2.348", "-0.49 | -0.47 | 0.137 | 1.297", "0.00 | 0.00 | 0.000 | 0.598", "0.25 | 0.24 | 0.036 | 0.340", "0.50 | 0.48 | 0.146 | 0.153", "0.75 | 0.73 | 0.331 | 0.039", "1.00 | 0.97 | 0.592 | 0.000", "1.48 | 1.43 | 1.302 | 0.145", "2.46 | 2.38 | (3.545) | 1.407", "2.97 | 2.88 | – | 2.607"]}, "host_crystal": {"primitive_cell_Å": ["0.0000 0.0000 -2.9061", "3.8027 -6.5865 0.0000", "-7.6055 0.0000 0.0000"], "supercell_matrix": [[0, 2, 1], [0, 1, -1], [-4, -1, 0]], "nearest_image_Å": 13.2, "means_over_directions_in_r²SCAN": {"optical_permittivity": 4.02, "static_permittivity": 7.75, "mean_longitudinal_optical_phonon_meV": 130}, "masses_of_one_band_and_valley_in_HSE06": {"electron": {"density_of_states": 0.71, "harmonic_mean": 0.47}, "hole": {"density_of_states": 1.0, "harmonic_mean": 0.96}}}, "notes_on_the_results": {"notes_with_values_in_HSE06_unless_they_name_another_method": ["In the search for starts this pair at -1 and -2 lay above its separated parts at every Fermi level, so there it isn't bound, and would last only while they can't move."]}, "run_times": ["HSE06 relaxation and search for lower electronic states in our DFT code, 3 runs (168 atoms): 19 s each on one H100.", "HSE06 in our DFT code: both charges' relaxations, the points of both curves, and the searches for lower electronic states (168 atoms): 130 s on one H100.", "HSE06 relaxation of the perfect supercell, and band edges in the primitive cell, in our DFT code (168 atoms): 27 s on one H200.", "HSE06 electron–phonon couplings with the band edges in our DFT code (168 atoms): 106 s on one H100.", "DD-r²SCAN in our DFT code: both charges' relaxations, the points of both curves, and the searches for lower electronic states (168 atoms): 164 s on one H100.", "DD-r²SCAN relaxation of the perfect supercell, and band edges in the primitive cell, in our DFT code (168 atoms): 17 s on one H200.", "HISS in our DFT code: both charges' relaxations, the points of both curves, and the searches for lower electronic states (168 atoms): 196 s on one H100.", "HISS relaxation of the perfect supercell, and band edges in the primitive cell, in our DFT code (168 atoms): 37 s on one H200.", "r²SCAN in our DFT code: both charges' relaxations, the points of both curves, and the searches for lower electronic states (168 atoms): 621 s on 32 vCPUs (AMD EPYC 9755).", "r²SCAN relaxation of the perfect supercell, and band edges in the primitive cell, in our DFT code (168 atoms): 12 s on 32 vCPUs (AMD EPYC)."]}